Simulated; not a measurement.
{"formula": "Na6Au2Ga", "space_group": "R-3m", "property": "Bader charges", "method": {"name": "r²SCAN, with Bader's analysis of the density", "program": "our DFT code", "known_error": "In our tests on over 100 crystals, our DFT code's and VASP's mean charges of an element differed by 0.01 e in the median, and by about 0.3 e at most, in perchlorates, where our DFT code's match a calculation with all the electrons."}, "notes": ["A Bader charge is not an oxidation state: in a salt it's usually smaller, and in an alloy it also counts how the atoms share the space.", "Our own script averages the atoms' charges, and gives any maximum of the density on a bond between two like atoms of a non-metal or metalloid to those atoms.", "Electrons between the atoms, as in an electride, count as an atom's unless the density has a maximum there.", "The values leave out spin–orbit coupling."], "values": {"mean_charges_e": {"Na": 0.73, "Au": -1.89, "Ga": -0.62}, "mean_basin_volumes_Å3": {"Na": 12.1, "Au": 57.3, "Ga": 38.5}}, "structure": {"cell": {"a": 5.194, "c": 29.008}, "sites": [["Na", "6c", 0, 0, 0.19], ["Na", "6c", 0, 0, 0.2999], ["Na", "6c", 0, 0, 0.4208], ["Au", "6c", 0, 0, 0.0858], ["Ga", "3a", 0, 0, 0]], "relaxed_in": "r²SCAN", "starting_structure": "a calculated one from the Alexandria database"}, "ground_state": {"method": "r²SCAN", "program": "our DFT code", "energy_above_hull_meV_per_atom": 22, "magnetic_order": "none"}, "run_times": {"this_property": ["Our DFT code, r²SCAN single point with Bader charges (9 atoms, 400 k-points): 23 s on 4 vCPUs (Intel Xeon)."]}}